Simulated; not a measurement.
{"material": "Zn₀.₁₂₅Cd₀.₈₇₅S₀.₅Te₀.₅/In₀.₁₈₇₅Ga₀.₈₁₂₅As₀.₁₈₇₅Sb₀.₈₁₂₅ on GaSb(110)", "family": "junctions between semiconductors of different families", "design": {"substrate": "GaSb", "face": "110", "first": "Zn0.125Cd0.875S0.5Te0.5", "second": "In0.1875Ga0.8125As0.1875Sb0.8125"}, "junction": "Zn₀.₁₂₅Cd₀.₈₇₅S₀.₅Te₀.₅/In₀.₁₈₇₅Ga₀.₈₁₂₅As₀.₁₈₇₅Sb₀.₈₁₂₅ on GaSb(110)", "substrate": "GaSb", "face": "110", "method": "VASP. Each layer is strained to the substrate's lattice and relaxed in r²SCAN+rVV10. Its band edges are HSE06's, plus the shift that spin–orbit coupling gives the valence edge in r²SCAN. A superlattice of the two, relaxed in r²SCAN, lines them up. An alloy's conduction edge is the centre of its lowest unfolded valley. Its valence edge comes from the centre of its cell's three top levels, split again by the standard three-band formula, with its parents' calculated splitting under this strain and the cell's own strength of spin–orbit coupling.", "check_against_measurements": {"summary": "Against 14 measured junctions between families, the barrier for holes missed by 0.38 eV on average and by up to 0.75. Ten have germanium or its tin alloy as one side, six of them from one laboratory, and all ten steps came out too large in size. Only two join a III–V to a II–VI, and both came out about 0.2 eV too small. The other two, with silicon and copper chloride, came out 0.6 eV too small, and silicon-rich layers were left out of these rules after that was seen. Ten were measured on (001), where the offset depends on the interface's make-up, and all were calculated on (110). Barriers for electrons missed by 0.34 on average, their changes were no better than predicting none, and the gaps weren't scored.", "properties": {"barrier for holes": {"bar": "missed, with values 0.38 eV off on average against a bar of 0.34, though its error in a change is 0.17 where predicting no change has 0.49", "least_change_taken_as_resolved": "0.65 eV"}}, "failed": {"barrier for electrons": "an error in a change of 0.34 eV, against a bar of 0.17 and 0.33 for predicting no change"}}, "limits": "The atoms are at rest and the interfaces abrupt. Each layer is taken as coherent and uniform, whether or not it could be grown so. This method's gaps are mostly too small, by up to about 0.3 eV in cubic III–V compounds, 0.5 in cubic II–VI ones and 0.9 in ZnO, so it can close a narrow gap that is really open. Real interfaces between families mix and dope each other, which is left out. Against the centre of the top levels in cells of 256 atoms, in r²SCAN without spin–orbit coupling, an alloy's valence edge was mostly within 0.04 eV, but up to 0.12 too low in alloys of very unlike anions, whose highest, partly localised level lay up to 0.18 above it. The small cell also mixes the valleys, so the conduction edge can lie 0.3 eV above the cell's lowest level, and is then uncertain by about 0.1.", "definition": "A barrier is the step in energy that a carrier meets in passing from the first layer into the second, as the mean of the superlattice's two interfaces. For electrons it is the second layer's conduction edge less the first's, and for holes the first layer's valence edge less the second's.", "barriers_eV": {"HSE06": {"electrons": 0.024, "holes": -1.026}, "HSE06 with spin–orbit coupling": {"electrons": 0.024, "holes": -1.06}}, "alignment_as_calculated": "of type II, with electrons in the first layer and holes in the second, whose edges lie 0.32 eV apart (within the method's error of touching), though its smaller barrier is near enough to zero for the method's error to change the type", "first_layer": {"material": "Zn0.125Cd0.875S0.5Te0.5", "cell": "one special quasirandom structure of 32 atoms", "unstrained_a_by_Vegards_law_A": 6.137, "mean_strain_in_plane_percent": -0.46, "strain_along_growth_axis_percent": 0.07, "mean_tensile_stress_in_plane_GPa": -0.3, "mean_bond_lengths_A": {"Cd–S": 2.562, "Cd–Te": 2.796, "Zn–S": 2.379, "Zn–Te": 2.661}, "band_gap_eV": {"HSE06": 1.548, "HSE06 with spin–orbit coupling": 1.378}, "HSE06_valleys_above_conduction_edge_eV": {"Γ": [0.0], "L": [1.46, 1.45, 1.42, 1.44], "X": [1.92, 1.92, 1.79], "Δ": [2.02, 2.02, 1.92]}, "splitting_of_top_two_valence_bands_from_its_parents_under_this_strain_eV": 0.027, "small_cells_own_highest_level_above_the_valence_edge_eV": 0.102, "structure_before_relaxing": {"cell_A": [[8.639, 0.0, 0.0], [0.0, 12.218, 0.0], [0.0, 0.0, 8.703]], "symbols": ["Zn", "S", "Cd", "Te", "Cd", "S", "Cd", "S", "Cd", "Te", "Cd", "Te", "Cd", "S", "Cd", "Te", "Cd", "Te", "Cd", "S", "Cd", "S", "Cd", "S", "Cd", "Te", "Cd", "Te", "Cd", "Te", "Zn", "S"], "positions_A": [[0.0, 0.0, 1.088], [0.0, 1.527, 3.264], [2.16, 3.054, 3.264], [2.16, 4.582, 1.088], [0.0, 0.0, 5.439], [0.0, 1.527, 7.615], [2.16, 3.054, 7.615], [2.16, 4.582, 5.439], [0.0, 6.109, 1.088], [0.0, 7.636, 3.264], [2.16, 9.164, 3.264], [2.16, 10.691, 1.088], [0.0, 6.109, 5.439], [0.0, 7.636, 7.615], [2.16, 9.164, 7.615], [2.16, 10.691, 5.439], [4.32, 0.0, 1.088], [4.32, 1.527, 3.264], [6.48, 3.054, 3.264], [6.48, 4.582, 1.088], [4.32, 0.0, 5.439], [4.32, 1.527, 7.615], [6.48, 3.054, 7.615], [6.48, 4.582, 5.439], [4.32, 6.109, 1.088], [4.32, 7.636, 3.264], [6.48, 9.164, 3.264], [6.48, 10.691, 1.088], [4.32, 6.109, 5.439], [4.32, 7.636, 7.615], [6.48, 9.164, 7.615], [6.48, 10.691, 5.439]]}, "structure_after_relaxing": {"cell_A": [[8.639, 0.0, 0.0], [0.0, 12.218, 0.0], [0.0, 0.0, 8.685]], "symbols": ["Zn", "S", "Cd", "Te", "Cd", "S", "Cd", "S", "Cd", "Te", "Cd", "Te", "Cd", "S", "Cd", "Te", "Cd", "Te", "Cd", "S", "Cd", "S", "Cd", "S", "Cd", "Te", "Cd", "Te", "Cd", "Te", "Zn", "S"], "positions_A": [[-0.06, 0.298, 1.073], [-0.089, 1.479, 3.169], [1.953, 3.016, 3.381], [2.098, 4.538, 1.023], [-0.151, 0.174, 5.433], [-0.065, 1.489, 7.682], [2.112, 2.833, 7.491], [2.068, 4.45, 5.504], [-0.185, 6.176, 0.882], [-0.049, 7.546, 3.304], [2.172, 9.202, 3.206], [2.018, 10.896, 1.014], [-0.02, 5.954, 5.602], [-0.186, 7.672, 7.511], [1.976, 9.018, 7.617], [2.136, 10.799, 5.474], [4.366, 0.167, 0.918], [4.375, 1.597, 3.328], [6.655, 3.21, 3.236], [6.559, 4.486, 1.023], [4.534, -0.016, 5.629], [4.379, 1.645, 7.543], [6.528, 3.025, 7.615], [6.549, 4.452, 5.486], [4.507, 5.97, 1.043], [4.389, 7.54, 3.328], [6.495, 9.385, 3.423], [6.617, 10.746, 0.952], [4.307, 5.736, 5.484], [4.458, 7.679, 7.531], [6.657, 9.2, 7.441], [6.573, 10.688, 5.615]]}}, "second_layer": {"material": "In0.1875Ga0.8125As0.1875Sb0.8125", "cell": "one special quasirandom structure of 32 atoms", "unstrained_a_by_Vegards_law_A": 6.102, "mean_strain_in_plane_percent": 0.11, "strain_along_growth_axis_percent": -0.06, "mean_tensile_stress_in_plane_GPa": 0.0, "mean_bond_lengths_A": {"Ga–As": 2.509, "Ga–Sb": 2.649, "In–As": 2.641, "In–Sb": 2.776}, "band_gap_eV": {"HSE06": 0.546, "HSE06 with spin–orbit coupling": 0.342}, "HSE06_valleys_above_conduction_edge_eV": {"Γ": [0.0], "L": [0.46, 0.44, 0.49, 0.46], "Δ": [0.92, 0.93, 0.88], "X": [1.0, 0.99, 0.96]}, "splitting_of_top_two_valence_bands_from_its_parents_under_this_strain_eV": 0.008, "small_cells_own_highest_level_above_the_valence_edge_eV": 0.016, "structure_before_relaxing": {"cell_A": [[8.639, 0.0, 0.0], [0.0, 12.218, 0.0], [0.0, 0.0, 8.624]], "symbols": ["In", "Sb", "Ga", "As", "Ga", "Sb", "Ga", "Sb", "In", "Sb", "Ga", "As", "Ga", "Sb", "Ga", "Sb", "Ga", "Sb", "Ga", "Sb", "Ga", "Sb", "In", "Sb", "Ga", "Sb", "Ga", "Sb", "Ga", "As", "Ga", "Sb"], "positions_A": [[0.0, 0.0, 1.078], [0.0, 1.527, 3.234], [2.16, 3.054, 3.234], [2.16, 4.582, 1.078], [0.0, 0.0, 5.39], [0.0, 1.527, 7.546], [2.16, 3.054, 7.546], [2.16, 4.582, 5.39], [0.0, 6.109, 1.078], [0.0, 7.636, 3.234], [2.16, 9.164, 3.234], [2.16, 10.691, 1.078], [0.0, 6.109, 5.39], [0.0, 7.636, 7.546], [2.16, 9.164, 7.546], [2.16, 10.691, 5.39], [4.32, 0.0, 1.078], [4.32, 1.527, 3.234], [6.48, 3.054, 3.234], [6.48, 4.582, 1.078], [4.32, 0.0, 5.39], [4.32, 1.527, 7.546], [6.48, 3.054, 7.546], [6.48, 4.582, 5.39], [4.32, 6.109, 1.078], [4.32, 7.636, 3.234], [6.48, 9.164, 3.234], [6.48, 10.691, 1.078], [4.32, 6.109, 5.39], [4.32, 7.636, 7.546], [6.48, 9.164, 7.546], [6.48, 10.691, 5.39]]}, "structure_after_relaxing": {"cell_A": [[8.639, 0.0, 0.0], [0.0, 12.218, 0.0], [0.0, 0.0, 8.624]], "symbols": ["In", "Sb", "Ga", "As", "Ga", "Sb", "Ga", "Sb", "In", "Sb", "Ga", "As", "Ga", "Sb", "Ga", "Sb", "Ga", "Sb", "Ga", "Sb", "Ga", "Sb", "In", "Sb", "Ga", "Sb", "Ga", "Sb", "Ga", "As", "Ga", "Sb"], "positions_A": [[0.107, -0.135, 1.086], [0.024, 1.617, 3.28], [2.211, 3.154, 3.164], [2.281, 4.532, 1.056], [0.04, -0.012, 5.384], [0.132, 1.53, 7.499], [2.209, 3.132, 7.609], [2.191, 4.633, 5.405], [0.115, 6.037, 1.085], [0.041, 7.739, 3.276], [2.198, 9.238, 3.159], [2.268, 10.56, 1.066], [0.041, 6.17, 5.379], [0.016, 7.717, 7.5], [2.275, 9.149, 7.602], [2.19, 10.663, 5.384], [4.209, -0.121, 1.097], [4.285, 1.504, 3.212], [6.425, 3.065, 3.257], [6.373, 4.61, 1.147], [4.283, 0.002, 5.373], [4.203, 1.42, 7.574], [6.453, 3.022, 7.526], [6.453, 4.723, 5.329], [4.217, 6.128, 1.003], [4.27, 7.634, 3.222], [6.441, 9.139, 3.254], [6.376, 10.588, 1.066], [4.278, 6.24, 5.48], [4.277, 7.618, 7.57], [6.341, 9.063, 7.537], [6.45, 10.695, 5.409]]}}, "superlattice_before_relaxing": {"cell_A": [[8.639, 0.0, 0.0], [0.0, 12.218, 0.0], [0.0, 0.0, 34.618]], "symbols": ["Zn", "S", "Cd", "Te", "Cd", "S", "Cd", "S", "Cd", "Te", "Cd", "Te", "Cd", "S", "Cd", "Te", "Cd", "Te", "Cd", "S", "Cd", "S", "Cd", "S", "Cd", "Te", "Cd", "Te", "Cd", "Te", "Zn", "S", "Zn", "S", "Cd", "Te", "Cd", "S", "Cd", "S", "Cd", "Te", "Cd", "Te", "Cd", "S", "Cd", "Te", "Cd", "Te", "Cd", "S", "Cd", "S", "Cd", "S", "Cd", "Te", "Cd", "Te", "Cd", "Te", "Zn", "S", "In", "Sb", "Ga", "As", "Ga", "Sb", "Ga", "Sb", "In", "Sb", "Ga", "As", "Ga", "Sb", "Ga", "Sb", "Ga", "Sb", "Ga", "Sb", "Ga", "Sb", "In", "Sb", "Ga", "Sb", "Ga", "Sb", "Ga", "As", "Ga", "Sb", "In", "Sb", "Ga", "As", "Ga", "Sb", "Ga", "Sb", "In", "Sb", "Ga", "As", "Ga", "Sb", "Ga", "Sb", "Ga", "Sb", "Ga", "Sb", "Ga", "Sb", "In", "Sb", "Ga", "Sb", "Ga", "Sb", "Ga", "As", "Ga", "Sb"], "positions_A": [[8.579, 0.298, 1.073], [8.55, 1.479, 3.169], [1.953, 3.016, 3.381], [2.098, 4.538, 1.023], [8.488, 0.174, 5.433], [8.574, 1.489, 7.682], [2.112, 2.833, 7.491], [2.068, 4.45, 5.504], [8.455, 6.176, 0.882], [8.591, 7.546, 3.304], [2.172, 9.202, 3.206], [2.018, 10.896, 1.014], [8.62, 5.954, 5.602], [8.453, 7.672, 7.511], [1.976, 9.018, 7.617], [2.136, 10.799, 5.474], [4.366, 0.167, 0.918], [4.375, 1.597, 3.328], [6.655, 3.21, 3.236], [6.559, 4.486, 1.023], [4.534, 12.202, 5.629], [4.379, 1.645, 7.543], [6.528, 3.025, 7.615], [6.549, 4.452, 5.486], [4.507, 5.97, 1.043], [4.389, 7.54, 3.328], [6.495, 9.385, 3.423], [6.617, 10.746, 0.952], [4.307, 5.736, 5.484], [4.458, 7.679, 7.531], [6.657, 9.2, 7.441], [6.573, 10.688, 5.615], [8.579, 0.298, 9.758], [8.55, 1.479, 11.853], [1.953, 3.016, 12.066], [2.098, 4.538, 9.708], [8.488, 0.174, 14.118], [8.574, 1.489, 16.367], [2.112, 2.833, 16.175], [2.068, 4.45, 14.189], [8.455, 6.176, 9.566], [8.591, 7.546, 11.989], [2.172, 9.202, 11.891], [2.018, 10.896, 9.699], [8.62, 5.954, 14.287], [8.453, 7.672, 16.196], [1.976, 9.018, 16.302], [2.136, 10.799, 14.159], [4.366, 0.167, 9.602], [4.375, 1.597, 12.012], [6.655, 3.21, 11.921], [6.559, 4.486, 9.708], [4.534, 12.202, 14.314], [4.379, 1.645, 16.228], [6.528, 3.025, 16.3], [6.549, 4.452, 14.171], [4.507, 5.97, 9.728], [4.389, 7.54, 12.013], [6.495, 9.385, 12.108], [6.617, 10.746, 9.637], [4.307, 5.736, 14.169], [4.458, 7.679, 16.216], [6.657, 9.2, 16.126], [6.573, 10.688, 14.3], [0.107, 12.083, 18.456], [0.024, 1.617, 20.65], [2.211, 3.154, 20.533], [2.281, 4.532, 18.426], [0.04, 12.206, 22.754], [0.132, 1.53, 24.869], [2.209, 3.132, 24.979], [2.191, 4.633, 22.774], [0.115, 6.037, 18.455], [0.041, 7.739, 20.645], [2.198, 9.238, 20.529], [2.268, 10.56, 18.436], [0.041, 6.17, 22.749], [0.016, 7.717, 24.87], [2.275, 9.149, 24.972], [2.19, 10.663, 22.754], [4.209, 12.097, 18.467], [4.285, 1.504, 20.582], [6.425, 3.065, 20.627], [6.373, 4.61, 18.517], [4.283, 0.002, 22.743], [4.203, 1.42, 24.944], [6.453, 3.022, 24.896], [6.453, 4.723, 22.698], [4.217, 6.128, 18.373], [4.27, 7.634, 20.591], [6.441, 9.139, 20.624], [6.376, 10.588, 18.436], [4.278, 6.24, 22.849], [4.277, 7.618, 24.939], [6.341, 9.063, 24.906], [6.45, 10.695, 22.779], [0.107, 12.083, 27.08], [0.024, 1.617, 29.275], [2.211, 3.154, 29.158], [2.281, 4.532, 27.05], [0.04, 12.206, 31.379], [0.132, 1.53, 33.493], [2.209, 3.132, 33.603], [2.191, 4.633, 31.399], [0.115, 6.037, 27.079], [0.041, 7.739, 29.27], [2.198, 9.238, 29.153], [2.268, 10.56, 27.06], [0.041, 6.17, 31.373], [0.016, 7.717, 33.494], [2.275, 9.149, 33.596], [2.19, 10.663, 31.378], [4.209, 12.097, 27.092], [4.285, 1.504, 29.207], [6.425, 3.065, 29.251], [6.373, 4.61, 27.141], [4.283, 0.002, 31.367], [4.203, 1.42, 33.568], [6.453, 3.022, 33.521], [6.453, 4.723, 31.323], [4.217, 6.128, 26.997], [4.27, 7.634, 29.216], [6.441, 9.139, 29.248], [6.376, 10.588, 27.061], [4.278, 6.24, 31.474], [4.277, 7.618, 33.564], [6.341, 9.063, 33.531], [6.45, 10.695, 31.403]]}, "superlattice_after_relaxing": {"cell_A": [[8.639, 0.0, 0.0], [0.0, 12.218, 0.0], [0.0, 0.0, 34.618]], "symbols": ["Zn", "S", "Cd", "Te", "Cd", "S", "Cd", "S", "Cd", "Te", "Cd", "Te", "Cd", "S", "Cd", "Te", "Cd", "Te", "Cd", "S", "Cd", "S", "Cd", "S", "Cd", "Te", "Cd", "Te", "Cd", "Te", "Zn", "S", "Zn", "S", "Cd", "Te", "Cd", "S", "Cd", "S", "Cd", "Te", "Cd", "Te", "Cd", "S", "Cd", "Te", "Cd", "Te", "Cd", "S", "Cd", "S", "Cd", "S", "Cd", "Te", "Cd", "Te", "Cd", "Te", "Zn", "S", "In", "Sb", "Ga", "As", "Ga", "Sb", "Ga", "Sb", "In", "Sb", "Ga", "As", "Ga", "Sb", "Ga", "Sb", "Ga", "Sb", "Ga", "Sb", "Ga", "Sb", "In", "Sb", "Ga", "Sb", "Ga", "Sb", "Ga", "As", "Ga", "Sb", "In", "Sb", "Ga", "As", "Ga", "Sb", "Ga", "Sb", "In", "Sb", "Ga", "As", "Ga", "Sb", "Ga", "Sb", "Ga", "Sb", "Ga", "Sb", "Ga", "Sb", "In", "Sb", "Ga", "Sb", "Ga", "Sb", "Ga", "As", "Ga", "Sb"], "positions_A": [[8.644, 0.11, 1.236], [8.57, 1.346, 3.27], [1.99, 2.876, 3.385], [2.187, 4.461, 1.025], [8.501, 0.016, 5.514], [8.589, 1.344, 7.732], [2.129, 2.692, 7.546], [2.08, 4.283, 5.539], [8.502, 6.053, 0.958], [8.594, 7.347, 3.432], [2.19, 8.948, 3.223], [2.059, 10.614, 0.996], [8.624, 5.77, 5.723], [8.462, 7.513, 7.604], [1.982, 8.871, 7.628], [2.137, 10.62, 5.453], [4.319, 0.033, 1.053], [4.387, 1.435, 3.459], [6.64, 3.071, 3.247], [6.472, 4.509, 1.111], [4.526, 12.021, 5.748], [4.373, 1.466, 7.654], [6.518, 2.852, 7.653], [6.555, 4.274, 5.53], [4.479, 6.143, 0.786], [4.418, 7.333, 3.314], [6.497, 9.179, 3.532], [6.587, 10.624, 1.087], [4.32, 5.563, 5.502], [4.459, 7.515, 7.548], [6.66, 9.035, 7.516], [6.581, 10.527, 5.692], [8.586, 0.138, 9.781], [8.555, 1.342, 11.842], [1.963, 2.863, 12.146], [2.109, 4.379, 9.778], [8.495, 0.007, 14.057], [8.655, 1.466, 16.198], [2.178, 2.92, 16.427], [2.078, 4.305, 14.266], [8.461, 6.013, 9.657], [8.58, 7.375, 12.077], [2.165, 9.017, 11.937], [2.014, 10.717, 9.744], [8.617, 5.796, 14.39], [8.534, 7.58, 16.272], [2.019, 9.046, 16.52], [2.111, 10.607, 14.21], [4.354, -0.004, 9.723], [4.38, 1.431, 12.133], [6.646, 3.061, 11.919], [6.544, 4.341, 9.724], [4.5, 12.0, 14.412], [4.284, 1.352, 16.433], [6.449, 2.818, 16.27], [6.537, 4.292, 14.16], [4.501, 5.841, 9.775], [4.398, 7.39, 12.079], [6.502, 9.237, 12.159], [6.618, 10.593, 9.693], [4.306, 5.581, 14.232], [4.397, 7.49, 16.327], [6.64, 9.05, 16.239], [6.569, 10.52, 14.354], [0.053, 12.295, 18.364], [0.029, 1.769, 20.609], [2.196, 3.313, 20.534], [2.234, 4.643, 18.446], [0.043, 12.332, 22.697], [0.126, 1.682, 24.81], [2.2, 3.288, 24.93], [2.194, 4.802, 22.747], [0.049, 6.149, 18.411], [0.043, 7.932, 20.54], [2.202, 9.452, 20.488], [2.239, 10.821, 18.452], [0.043, 6.338, 22.645], [0.012, 7.87, 24.783], [2.27, 9.3, 24.945], [2.198, 10.804, 22.743], [4.269, 12.237, 18.385], [4.296, 1.67, 20.5], [6.45, 3.209, 20.611], [6.399, 4.568, 18.396], [4.279, 0.16, 22.658], [4.206, 1.591, 24.854], [6.459, 3.195, 24.852], [6.448, 4.902, 22.65], [4.255, 6.063, 18.569], [4.28, 7.813, 20.576], [6.447, 9.34, 20.539], [6.414, 10.683, 18.281], [4.274, 6.422, 22.826], [4.277, 7.777, 24.911], [6.342, 9.221, 24.851], [6.442, 10.849, 22.721], [0.096, 12.264, 27.057], [0.027, 1.779, 29.282], [2.209, 3.321, 29.09], [2.27, 4.687, 26.988], [0.007, 12.376, 31.406], [0.062, 1.528, 33.653], [2.12, 3.098, 33.365], [2.17, 4.794, 31.317], [0.104, 6.189, 26.994], [0.043, 7.912, 29.173], [2.196, 9.421, 29.08], [2.259, 10.738, 26.998], [0.02, 6.326, 31.254], [-0.025, 7.757, 33.432], [2.222, 9.176, 33.355], [2.175, 10.855, 31.294], [4.207, 12.265, 26.999], [4.267, 1.652, 29.122], [6.411, 3.196, 29.24], [6.37, 4.753, 27.126], [4.299, 0.185, 31.303], [4.259, 1.64, 33.458], [6.519, 3.221, 33.535], [6.454, 4.883, 31.298], [4.213, 6.27, 26.94], [4.251, 7.786, 29.131], [6.427, 9.28, 29.168], [6.372, 10.754, 26.997], [4.284, 6.405, 31.385], [4.337, 7.838, 33.402], [6.412, 9.228, 33.369], [6.45, 10.876, 31.296]]}, "run_times": ["r²SCAN+rVV10 relaxation of a strained layer in VASP, 2 runs (32 atoms): 1,785 to 2,340 s each on 16 vCPUs (AMD EPYC).", "r²SCAN and HSE06 levels of a strained layer in VASP, 2 runs (32 atoms): 1,608 to 1,955 s each on 16 vCPUs (AMD EPYC).", "r²SCAN levels of a strained layer, without and with spin–orbit coupling, in VASP, 2 runs (32 atoms): 832 to 1,141 s each on 16 vCPUs (AMD EPYC).", "r²SCAN relaxation of the superlattice in VASP, 2 runs (128 atoms): 4,419 to 5,798 s each on 60 vCPUs (Intel Xeon)."]}